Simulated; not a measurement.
{"formula": "Zr3N4", "space_group": "Pnma", "property": "band gap under pressure", "method": {"name": "r²SCAN, from cells of slightly less and more volume with the shape and atoms relaxed, at 0 K", "program": "dft", "known_error": "In our tests of r²SCAN on nine mostly stiff crystals without moments, the gap's dE/d ln V was on average 1.0 eV from the measured one and its dE/dP 7 meV per GPa, though a soft crystal's error per GPa can be many times that."}, "notes": ["The remaining notes are on the crystal's structure and ground state.", "The gap in r²SCAN is typically 20 to 30% too narrow, by our tests."], "caution": "Some of these results are doubtful; see the notes after them.", "values": {"gap_slope_with_pressure_meV_per_GPa": 2.1, "gap_slope_with_log_volume_eV": -0.41, "least_direct_gap_slope_with_log_volume_eV": -0.85, "hydrostatic_bulk_modulus_GPa": 197}, "measured": ["Measured on Zr3N4 (cubic, I-43d): bulk modulus 224 GPa.", "Measured on Zr3N4 (cubic (c-Zr3N4), I-43d): bulk modulus 219 GPa."], "structure": {"cell": {"a": 9.798, "b": 3.282, "c": 10.818}, "sites": [["Zr", "4c", 0.0691, 0.25, 0.1249], ["Zr", "4c", 0.1069, 0.25, 0.5936], ["Zr", "4c", 0.2308, 0.25, 0.8529], ["N", "4c", 0.0059, 0.25, 0.7745], ["N", "4c", 0.2625, 0.25, 0.2151], ["N", "4c", 0.3568, 0.25, 0.4818], ["N", "4c", 0.397, 0.25, 0.9723]], "relaxed_in": "r²SCAN", "starting_structure": "a calculated one from the Materials Project"}, "ground_state": {"method": "r²SCAN", "program": "dft", "energy_above_hull_meV_per_atom": 0, "band_gap_eV": 1.42, "magnetic_order": "none"}, "notes_on_the_results": {"notes": ["With 2% less and more volume (steps of 0.02 in ln V), and the shape and atoms relaxed, the pressure changes by +4.11 and −3.77 GPa, which is a bulk modulus of 197 GPa. Each 1% of volume changes a by 0.59%, b by 0.22% and c by 0.19%.", "The r²SCAN gap changes by +6 meV when squeezed and by −10 meV when stretched, so dE/d ln V is −0.41 eV and dE/dP is 2.1 meV per GPa.", "The least direct gap changes by +18 meV when squeezed and by −16 meV when stretched, so its dE/d ln V is −0.85 eV and its dE/dP is 4.3 meV per GPa.", "A slope of under 1 eV in the volume is within the method's error, so even its sign is unsure."]}, "run_times": {"this_property": ["r²SCAN relaxation in a fixed cell, 6 runs (28 atoms, 108 k-points): from 19 s (3 steps) to 69 s (6 steps) on 16 vCPUs (AMD EPYC), summing to 3.8 min.", "r²SCAN single point with band energies, 3 runs (28 atoms, 32 k-points): from 7 s (bands at 21 k-points) to 12 s (bands at 78 k-points) on 16 vCPUs (AMD EPYC), summing to 30 s.", "Together these used 69 vCPU-minutes."]}}